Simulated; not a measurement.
{"material": "amorphous Si₈₃Mg₁₇ oxynitride with 67% N", "family": "silicate glasses and oxynitrides", "design": {"base": "Si", "second": "Mg", "second_percent": 17, "third": null, "third_percent": 0, "fourth": null, "fourth_percent": 0, "nitrogen": 67}, "nominal_atomic_percent": {"Mg": 7.17, "N": 38.74, "O": 19.08, "Si": 35.01}, "method": "One cell of this glass, which learned potentials quenched from the melt and DFT then relaxed. One cell's values scatter about the glass's. Springs kept the hot anions from pairing. So fast a quench leaves more disorder than a real glass has, and the composition may really crystallise or unmix. VASP then calculated the cells in r²SCAN+rVV10 at one k-point, without spin. A learned potential proposes how the ions follow a strain or a field, and directions in which it slides are pinned. That can leave one cell's modulus a fifth too high. The moduli are Voigt's averages, an upper bound. Neighbours are counted within 1.32 times the cation's usual distance to its three nearest anions, and their means are over the cations. The mean bond length averages each kind of bond's median. The formation energy is from the elements' crystals and molecules, with no correction. The electrons' responses are plain r²SCAN's. The spectrum is of independent electrons on a finer mesh, with the empty bands raised by HSE06's shift. Tauc's line is fitted where α is 30,000 to 200,000 per cm, and no gap is given where it ends well below the cells' lowest transitions. The index is at 633 nm, from ε∞ in a finite field, with that spectrum's dispersion.", "check_against_measurements": {"summary": "Against measurements on dense films and bulk glasses of oxides and oxynitrides, this method's mean error, and its root-mean-square error in a change, were: density 1% low and 5% (45 cases); Young's modulus 18% low and 21% (29 cases); index 1% high and 3% (34 cases); dielectric constant κ 3% low and 37% (76 cases); Tauc gap 13% low and 23% (31 cases, and 1 with no value). Over amorphous materials of all sorts, they were 1% high and 2% for 50 bond lengths, and 1% high and 13% for 53 coordination numbers. No formation energy or thermal conductivity was compared.", "properties": {"density": {"bar": "met", "least_change_taken_as_resolved": "12%"}, "Young's modulus": {"bar": "missed, with an error in a change of 21% (23% among films), against a bar of 11% and 64% for predicting no change", "least_change_taken_as_resolved": "26%"}, "refractive index": {"bar": "missed, with an error in a change of 4.1% among films, against a bar of 3.5% and 19% for predicting no change", "least_change_taken_as_resolved": "7%"}, "dielectric constant κ": {"bar": "missed, with an error in a change of 37% (45% among films), against a bar of 15% and 90% for predicting no change", "least_change_taken_as_resolved": "45%"}, "Tauc gap": {"bar": "missed, with an error in a change of 23%, against a bar of 9% and 39% for predicting no change", "least_change_taken_as_resolved": "26%"}, "mean bond length": {"bar": "missed, with an error in a change of 2.7% among films, against a bar of 2% and 22% for predicting no change", "least_change_taken_as_resolved": "4%"}, "mean coordination number": {"bar": "missed, with an error in a change of 13% (15% among films), against a bar of 10% and 69% for predicting no change", "least_change_taken_as_resolved": "17%"}}}, "atoms_in_the_cell": {"Mg": 7, "N": 38, "O": 18, "Si": 34}, "density_g_per_cm3": 2.869, "youngs_modulus_gpa": 209.177, "mean_coordination": 4.22, "mean_bond_length_angstrom": 1.796, "formation_energy_ev_per_atom": -1.645, "bulk_modulus_gpa": 138.843, "shear_modulus_gpa": 83.744, "failures": [], "structure_from_the_learned_potential": {"cubic_cell_side_angstrom": 10.411, "positions_angstrom": {"Mg": [[3.871, 8.082, 6.643], [8.186, 2.266, 9.623], [7.553, 2.963, 2.651], [4.817, 2.803, 0.365], [8.361, 1.698, 6.249], [1.635, 6.049, 7.694], [0.813, 8.421, 4.204]], "N": [[10.234, 6.176, 0.917], [10.194, 6.625, 8.47], [7.749, 0.866, 2.563], [0.948, 8.516, 10.214], [4.603, 4.943, 7.375], [0.841, 3.851, 4.89], [1.673, 6.016, 3.219], [8.678, 4.604, 9.803], [9.722, 4.524, 2.622], [4.206, 0.94, 1.034], [1.975, 4.047, 7.331], [5.598, 6.733, 5.841], [5.362, 1.772, 3.503], [6.293, 3.354, 9.441], [4.481, 2.184, 7.671], [10.392, 1.97, 6.851], [9.45, 4.513, 6.891], [2.966, 0.637, 3.69], [1.023, 9.549, 2.536], [4.925, 8.587, 0.627], [5.935, 6.028, 0.202], [8.576, 3.028, 4.587], [5.354, 9.695, 3.13], [6.855, 7.303, 2.875], [5.637, 4.029, 2.09], [7.953, 8.321, 4.776], [10.042, 0.576, 0.603], [0.402, 1.948, 2.928], [4.373, 6.812, 2.648], [1.151, 10.329, 5.136], [0.846, 3.515, 0.5], [3.83, 10.103, 6.443], [3.01, 10.23, 9.17], [3.154, 5.682, 5.09], [2.867, 8.298, 4.677], [7.27, 5.81, 8.189], [8.9, 8.93, 1.603], [7.321, 1.249, 7.977]], "O": [[5.36, 4.144, 4.779], [9.764, 7.235, 3.419], [5.089, 7.424, 8.42], [8.953, 2.814, 1.042], [7.737, 5.577, 4.975], [9.197, 10.228, 6.166], [6.983, 0.392, 5.19], [7.128, 8.558, 9.58], [6.99, 3.41, 6.651], [3.302, 3.538, 9.559], [0.731, 9.926, 7.824], [3.394, 4.882, 1.142], [2.34, 7.866, 7.878], [1.884, 5.84, 9.746], [7.511, 0.425, 10.287], [7.082, 9.172, 7.296], [5.315, 10.334, 8.964], [3.199, 3.556, 3.468]], "Si": [[4.636, 5.243, 5.687], [8.391, 0.124, 1.227], [9.728, 4.458, 0.8], [8.391, 8.112, 3.006], [2.164, 4.611, 4.194], [0.542, 3.513, 6.6], [4.836, 3.361, 3.453], [4.306, 0.642, 2.688], [5.798, 6.225, 7.537], [0.507, 6.869, 9.957], [0.291, 0.387, 6.547], [6.524, 0.514, 3.619], [3.088, 6.897, 3.796], [5.84, 7.646, 9.912], [1.758, 9.119, 8.766], [0.199, 9.413, 1.11], [2.905, 9.991, 5.057], [1.266, 0.537, 3.447], [7.77, 9.538, 5.906], [10.073, 3.288, 3.8], [6.956, 4.903, 9.671], [4.269, 10.073, 10.371], [0.077, 2.091, 1.239], [6.223, 2.555, 7.89], [8.165, 4.216, 5.753], [7.016, 10.09, 8.765], [5.397, 8.191, 2.326], [4.037, 0.497, 7.868], [4.882, 5.487, 1.55], [9.02, 5.484, 8.266], [6.917, 6.942, 4.667], [0.112, 6.029, 2.572], [3.498, 3.636, 7.896], [2.255, 4.425, 0.073]]}}, "structure_relaxed_by_dft": {"cubic_cell_side_angstrom": 10.403, "positions_angstrom": {"Mg": [[3.869, 8.084, 6.655], [8.178, 2.271, 9.614], [7.539, 2.965, 2.64], [4.818, 2.818, 0.381], [8.348, 1.698, 6.234], [1.632, 6.05, 7.685], [0.807, 8.415, 4.227]], "N": [[10.234, 6.166, 0.915], [10.19, 6.624, 8.462], [7.745, 0.87, 2.556], [0.961, 8.508, 10.212], [4.598, 4.951, 7.377], [0.841, 3.836, 4.888], [1.67, 5.992, 3.215], [8.675, 4.602, 9.79], [9.712, 4.518, 2.618], [4.219, 0.95, 1.033], [1.973, 4.05, 7.33], [5.59, 6.74, 5.833], [5.358, 1.77, 3.514], [6.284, 3.352, 9.433], [4.477, 2.186, 7.653], [10.38, 1.973, 6.866], [9.45, 4.518, 6.879], [2.96, 0.628, 3.678], [1.016, 9.53, 2.546], [4.912, 8.585, 0.628], [5.929, 6.025, 0.201], [8.564, 3.024, 4.579], [5.356, 9.687, 3.124], [6.846, 7.291, 2.867], [5.635, 4.026, 2.093], [7.947, 8.316, 4.768], [10.037, 0.567, 0.597], [0.396, 1.942, 2.915], [4.36, 6.806, 2.643], [1.15, 10.331, 5.14], [0.841, 3.507, 0.484], [3.838, 10.101, 6.435], [3.007, 10.228, 9.161], [3.144, 5.67, 5.089], [2.865, 8.287, 4.686], [7.266, 5.815, 8.184], [8.898, 8.921, 1.6], [7.312, 1.244, 7.964]], "O": [[5.36, 4.154, 4.781], [9.765, 7.23, 3.418], [5.078, 7.429, 8.414], [8.94, 2.811, 1.041], [7.734, 5.582, 4.98], [9.192, 10.227, 6.16], [6.985, 0.392, 5.188], [7.121, 8.551, 9.582], [6.992, 3.411, 6.651], [3.3, 3.525, 9.545], [0.718, 9.912, 7.827], [3.4, 4.86, 1.137], [2.341, 7.861, 7.878], [1.887, 5.833, 9.733], [7.518, 0.424, 10.266], [7.079, 9.156, 7.292], [5.312, 10.335, 8.955], [3.203, 3.537, 3.469]], "Si": [[4.627, 5.248, 5.689], [8.383, 0.118, 1.223], [9.721, 4.457, 0.796], [8.386, 8.094, 2.995], [2.162, 4.593, 4.19], [0.54, 3.512, 6.6], [4.841, 3.359, 3.459], [4.304, 0.645, 2.687], [5.796, 6.235, 7.531], [0.513, 6.865, 9.951], [0.291, 0.389, 6.553], [6.523, 0.513, 3.617], [3.076, 6.889, 3.798], [5.831, 7.642, 9.912], [1.757, 9.115, 8.765], [0.204, 9.399, 1.111], [2.908, 9.981, 5.052], [1.26, 0.534, 3.446], [7.773, 9.526, 5.902], [10.063, 3.276, 3.796], [6.949, 4.899, 9.661], [4.266, 10.073, 10.364], [0.074, 2.082, 1.223], [6.217, 2.551, 7.884], [8.163, 4.212, 5.745], [7.008, 10.079, 8.756], [5.388, 8.181, 2.326], [4.032, 0.502, 7.86], [4.88, 5.484, 1.551], [9.013, 5.486, 8.256], [6.907, 6.938, 4.658], [0.111, 6.018, 2.57], [3.498, 3.636, 7.888], [2.254, 4.416, 0.069]]}}, "run_times": ["melt and quench on the learned potential PET-MAD-S 1.6, 6 runs (97 to 100 atoms): 3,096 to 3,924 s each on 4 vCPUs (Intel Xeon).", "r²SCAN+rVV10 relaxation in VASP, 6 runs (97 to 100 atoms): 168 to 415 s each on 16 vCPUs (AMD EPYC, Intel Xeon).", "r²SCAN response to a field in VASP, 4 runs (97 to 100 atoms): 415 to 704 s each on 16 vCPUs (AMD EPYC, Intel Xeon).", "r²SCAN+rVV10 force constants in VASP, 4 runs (97 to 100 atoms): 481 to 647 s each on 16 vCPUs (AMD EPYC, Intel Xeon).", "r²SCAN+rVV10 elastic constants in VASP, 6 runs (97 to 100 atoms): 418 to 703 s each on 16 vCPUs (AMD EPYC, Intel Xeon).", "HSE06 levels in VASP, 4 runs (97 to 100 atoms): 70 to 86 s each on 16 vCPUs (AMD EPYC, Intel Xeon).", "r²SCAN optical spectrum in VASP, 4 runs (97 to 100 atoms): 250 to 339 s each on 16 vCPUs (AMD EPYC, Intel Xeon)."]}